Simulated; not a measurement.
{"what": "The passage of one H₂ molecule from the gas through monolayer 1H-WSe₂ with one Se vacancy in the upper face.", "series": ["Gases through monolayer 1H-WSe₂ with one Se vacancy in the upper face (the gas changes)", "H₂ through openings in monolayer 1H-WSe₂ (the opening changes)", "H₂ through sheets with one chalcogen vacancy in the upper face (the sheet changes)"], "method": "Plane-wave PAW DFT in VASP 6.6.1, with Gaussian smearing of 0.01 eV, and a correction of the energy for the cell's dipole. Structures, and every value that names no other method, are from r²SCAN+rVV10 on Γ alone, at its own lattice constant. Structures, paths and vibrations are on quicker settings (450 eV, coarser grids and softer datasets), and the values under energies are single points at 500 eV. At each minimum and top the next lower total moment was tried too. So was the next higher, if the free guest and the empty sheet have that much, if moments were opposed, or if the gap for turning a spin was under 1.2 eV. Where a low-lying state had two or more unpaired electrons on separate atoms, one start with those opposed was tried as well. The values of HSE06+D3(BJ), rev-vdW-DF2, RPBE+D3(0) are single points at those structures, from r²SCAN+rVV10's lowest spin state and any of another total within 0.4 eV, and not their own minima or saddles. D3 is added by the library dftd3, with no three-body term. Each value under energies includes the change that r²SCAN+rVV10 gave on a shifted 2×2 k-mesh. The periodic cell is neutral, with one guest, and the sheet free-standing, with no substrate or field. Spin is collinear, with no spin–orbit coupling. Energies are static, with no zero-point or thermal terms, except where they say so.", "search": "The learned potential PET-MAD-S 1.6 proposed the structures. It relaxed the gas from 36 random places and turns within the sheet, each at a fixed height and within 2.1 Å of the defect's middle, and from ten above it. From 4 of the lowest of those in which the gas and the sheet stayed whole, it pulled the gas out to both sides, which gave no whole way through. For its well, r²SCAN+rVV10 also relaxed the gas from just over that middle, in two turns. Minima were relaxed in r²SCAN+rVV10 with every atom free and the cell fixed. No way was tried on which the gas comes out in pieces or changes atoms with the sheet, and reactions weren't searched for, so a lower route or minimum may exist.", "lab_check": "This kind missed four of its five marks against measurements, in r²SCAN+rVV10, one of them only for want of two rates. The barriers out of bilayer silica's cage for Ar, Kr and Xe are 1% under, 11% over and 22% over those that we infer from release temperatures on Ru (Zhong et al., Adv. Funct. Mater. 29, 1806583), so their rise from Ar to Xe is 57% too steep. Ten wells on graphene are 19% deeper in all than values scaled from graphite's, and neon's twice as deep. Three wells' heights are within 4%. Of twelve measured limits on rates through perfect sheets, ten are met, and for two we have no rate. We found no measured barrier for a known vacancy, boundary or hole, so those are unchecked.", "known_errors": "The search can miss a lower path or minimum. Eight random cases were searched again, harder and from another seed: seven gave the same within 2 meV, and one a top 16% higher. In cells 1.8 times as large, three cases on graphene and h-BN had tops and wells within 7%. The other functionals are at the main one's lattice constant, so part of their spread is strain. In graphene and h-BN, RPBE gains about 0.8 eV for each Å by which the sheet's bonds lengthen in all, which can be most of a low barrier, and rev-vdW-DF2 a third of that. On the chalcogenides that turns the relaxations' noise into up to 0.01 eV, or all of helium's well. ", "definitions": "Energies count from the free, relaxed gas and the empty sheet, unless they say otherwise. The path runs from above the sheet to below it. A height is that of the gas's centre of mass over the sheet's middle plane, as that lies about the opening. A well is a minimum in which the gas is whole, and none of its atoms lies within 1.2 times their covalent radii's sum of one of the sheet's. A minimum that fails that test counts as bonded, but for a noble gas's. The energy that is simply called the well's is that of the lowest before the path's first hump, or where the faces are alike, of any deeper one after its last, whose mirror image would come first. One within the opening is any between the first and last humps, and can lie outside the sheet. The contacts are the shortest, and the tightest for the atoms' covalent radii, and needn't be whole shells. An element's widening is the mean move, away from the gas and within the sheet's plane, of its atom that is nearest to the gas and any up to 0.3 Å further. A tilt is the angle of the molecule's axis from the upward normal.", "empty_sheet": {"cell": "W27Se53", "lattice_constant_A": 3.304, "faces_are_alike": false, "widest_straight_channel_radius_to_the_nuclei_A": 1.82, "cell_moment_muB": 0, "gap_between_the_cells_levels_at_Γ_eV": {"r²SCAN+rVV10": 1.35, "HSE06+D3(BJ)": 1.74}, "about": "It was relaxed from the lowest form that an earlier search, in our DFT code, had found from starts near the plain cut. One whose atoms have hopped to other sites could be lower.", "largest_move_as_the_opening_relaxed_A": 0.2}, "free_gas": {"bonds_A": ["H–H 0.742"], "moment_muB": 0}, "outcome": "There is no barrier to give, as the learned potential found no way on which the gas came through whole and left the sheet's atoms in their places. DFT didn't test that. The search met a minimum in which the gas has broken, 0.55 eV under the free gas in r²SCAN+rVV10, which includes any change in the sheet's own form. The barrier to that wasn't calculated.", "energies": {"well_over_the_free_gas_eV": {"r²SCAN+rVV10": -0.076, "HSE06+D3(BJ)": -0.116, "rev-vdW-DF2": -0.087, "RPBE+D3(0)": -0.119}, "bonded_minimum_over_the_free_gas_eV": {"r²SCAN+rVV10": -0.55, "HSE06+D3(BJ)": -0.79, "rev-vdW-DF2": -0.48, "RPBE+D3(0)": -0.5}}, "agreement": {"well_over_the_free_gas": "The 4 functionals span 0.043 eV (57% of r²SCAN+rVV10's value), and agree on the sign."}, "well": {"height_A": 3.81, "from_the_axis_A": 0.06, "tilt_degrees": 13, "own_bonds_A": ["H–H 0.745"], "closest_contacts_A": ["H to W 3.81", "H to W 3.84", "H to W 3.86", "H to Se 3.55", "H to Se 3.57", "H to Se 3.58"], "bader_charge_e": -0.01, "largest_move_of_a_sheet_atom_A": 0.0, "cell_moment_muB": 0, "gap_between_the_cells_levels_at_Γ_eV": {"r²SCAN+rVV10": 1.34, "HSE06+D3(BJ)": 1.74}}, "bonded_minimum": {"height_A": 1.08, "from_the_axis_A": 0.19, "tilt_degrees": 90, "own_bonds_A": ["H–H 1.739"], "closest_contacts_A": ["H to W 1.76", "H to W 1.76", "H to W 2.04", "H to W 2.04"], "bader_charge_e": -0.69, "largest_move_of_a_sheet_atom_A": 0.21, "cell_moment_muB": 0, "gap_between_the_cells_levels_at_Γ_eV": {"r²SCAN+rVV10": 1.18, "HSE06+D3(BJ)": 1.54}}, "structures": {"about": "Cartesian positions in Å, from r²SCAN+rVV10, of the guest and then of 24 of the sheet's atoms about its way.", "cell": [[14.869, 8.585, 0.0], [-14.869, 8.585, 0.0], [0.0, 0.0, 17.0]], "empty": ["W 3.27 -1.89 -0.04", "W 1.53 0.89 -0.10", "Se 3.18 0.00 1.61", "Se 3.29 0.02 -1.70", "W 4.93 0.96 0.00", "W -1.53 0.89 -0.10", "Se 0.00 0.00 -1.87", "W -3.29 3.79 0.00", "Se -1.59 2.75 1.61", "Se -1.66 2.84 -1.70", "W 0.00 3.77 -0.04", "Se 1.59 2.75 1.61", "Se 1.66 2.84 -1.70", "W -1.64 -4.75 0.00", "W -3.27 -1.89 -0.04", "Se -1.59 -2.76 1.61", "Se -1.62 -2.86 -1.70", "W 1.64 -4.75 0.00", "W 0.00 -1.77 -0.10", "Se 1.59 -2.76 1.61", "Se 1.62 -2.86 -1.70", "W -4.93 0.96 0.00", "Se -3.18 0.00 1.61", "Se -3.29 0.02 -1.70"], "well": ["H -0.05 -0.13 4.02", "H 0.05 0.01 3.30", "W 3.27 -1.89 -0.04", "W 1.53 0.89 -0.10", "Se 3.18 0.00 1.61", "Se 3.29 0.02 -1.70", "W 4.93 0.96 0.00", "W -1.53 0.89 -0.10", "Se 0.00 0.00 -1.87", "W -3.29 3.79 0.01", "Se -1.59 2.75 1.61", "Se -1.66 2.84 -1.70", "W 0.00 3.77 -0.04", "Se 1.59 2.75 1.61", "Se 1.66 2.84 -1.70", "W -1.64 -4.75 0.00", "W -3.27 -1.89 -0.04", "Se -1.59 -2.76 1.61", "Se -1.62 -2.86 -1.70", "W 1.64 -4.75 0.00", "W 0.00 -1.77 -0.10", "Se 1.59 -2.76 1.61", "Se 1.62 -2.86 -1.70", "W -4.93 0.96 0.00", "Se -3.18 0.00 1.61", "Se -3.29 0.02 -1.70"], "bonded_minimum": ["H -0.27 0.85 1.01", "H 0.60 -0.66 1.01", "W 3.29 -1.95 -0.03", "W 1.51 0.87 0.01", "Se 3.21 -0.05 1.66", "Se 3.25 0.02 -1.63", "W 4.92 0.94 0.04", "W -1.62 1.08 -0.10", "Se -0.02 -0.01 -1.74", "W -3.31 3.84 -0.03", "Se -1.66 2.89 1.64", "Se -1.68 2.94 -1.75", "W -0.04 3.83 -0.03", "Se 1.56 2.80 1.66", "Se 1.64 2.81 -1.63", "W -1.64 -4.75 -0.01", "W -3.26 -1.88 -0.01", "Se -1.55 -2.79 1.61", "Se -1.64 -2.86 -1.70", "W 1.67 -4.78 -0.02", "W 0.12 -1.94 -0.10", "Se 1.67 -2.88 1.64", "Se 1.70 -2.92 -1.75", "W -4.93 0.96 -0.01", "Se -3.19 0.05 1.61", "Se -3.30 0.01 -1.70"]}, "run_times": ["r²SCAN+rVV10 relaxations of the perfect sheet's unit in VASP, at eight lattice constants (3 atoms): 619 s on 32 vCPUs (AMD EPYC).", "r²SCAN+rVV10 relaxation in VASP, with any trials of other spin states, 6 runs (80 to 82 atoms): 667 to 2,117 s each on 32 vCPUs (AMD EPYC, Intel Xeon).", "r²SCAN+rVV10 relaxation in VASP, with any trials of other spin states (2 atoms): 126 s on 8 vCPUs (AMD EPYC).", "a search for resting places and paths, by the learned potential PET-MAD-S 1.6 (82 atoms): 514 s on 8 vCPUs (AMD EPYC).", "single points in VASP, with any trials of other spin states, by r²SCAN+rVV10, rev-vdW-DF2, RPBE+D3(0), 3 runs (80 to 82 atoms): 3,831 to 4,958 s each on 16 vCPUs (AMD EPYC, Intel Xeon).", "single points in VASP, with any trials of other spin states, by r²SCAN+rVV10, HSE06+D3(BJ), 3 runs (80 to 82 atoms): 2,280 to 3,101 s each on 32 vCPUs (AMD EPYC, Intel Xeon).", "the guest's vibrations by finite differences, in r²SCAN+rVV10, in VASP (2 atoms): 444 s on 8 vCPUs (Intel Xeon).", "single points in VASP, with any trials of other spin states, by r²SCAN+rVV10, rev-vdW-DF2, RPBE+D3(0) (2 atoms): 279 s on 8 vCPUs (AMD EPYC).", "single points in VASP, with any trials of other spin states, by r²SCAN+rVV10, HSE06+D3(BJ) (2 atoms): 165 s on 8 vCPUs (AMD EPYC).", "single points in VASP, with any trials of other spin states, by r²SCAN+rVV10 (2 atoms): 59 s on 8 vCPUs (Intel Xeon)."]}